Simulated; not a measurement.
{"formula": "Sr3RhTiO7", "space_group": "I4mm", "property": "magnetic ground state among collinear orders", "method": {"name": "r²SCAN", "program": "dft", "known_error": "On oxides and halides that come out as metals without a U in our tests, it told rightly whether a magnet has a net moment or is an antiferromagnet in 25 of 44, and gave moments to 32 of 38 that have no magnetic order. Its competing phases and elements may have used any of our builds. Put on one zero, their energies agreed within 0.13 meV per atom in nine of ten, but about one magnetic run in fifty ended in another state."}, "notes": ["The moments are spins alone, and a site's is that within a sphere whose radius is about 0.4 of its atom's shortest bond. That holds only a third to three quarters of a 4d or 5d ion's spin.", "A label such as O5 counts that element's sites, in the structure's order.", "Without a U, r²SCAN can turn an insulating oxide or halide with moments into a metal.", "r²SCAN can give a metal moments that are too large, or that the real one lacks, and can choose the wrong order."], "caution": "Some of these results are doubtful; see the notes after them.", "values": {"magnetic_order": "ferromagnetic", "kind_of_order_is_decided_in_this_method": false, "net_moment_μB_per_formula_unit": 1.09, "magnetisation_T": 0.082, "site_moments_μB": {"Rh": 0.58, "O5": 0.16}, "spin_polarisation_at_fermi_level_percent": -91, "list_of_orders": [{"order": "spins opposed in none of the Rh–Rh pairs at 3.90 Å and all at 10.57 Å", "energy_meV_per_magnetic_atom": 0.0}, {"order": "parallel spins", "energy_meV_per_magnetic_atom": 0}, {"order": "spins opposed in half of the Rh–Rh pairs at 3.90 Å and half at 10.57 Å (0.4 μB on Rh)", "energy_meV_per_magnetic_atom": 52}, {"order": "no moments", "energy_meV_per_magnetic_atom": 87}]}, "structure": {"cell": {"a": 3.905, "c": 20.404}, "sites": [["Sr", "2a", 0, 0, 0], ["Sr", "2a", 0, 0, 0.1835], ["Sr", "2a", 0, 0, 0.3689], ["Rh", "2a", 0, 0, 0.7819], ["Ti", "2a", 0, 0, 0.5863], ["O", "2a", 0, 0, 0.4908], ["O", "2a", 0, 0, 0.6828], ["O", "2a", 0, 0, 0.8808], ["O", "4b", 0, 0.5, 0.0874], ["O", "4b", 0, 0.5, 0.2801]], "relaxed_in": "r²SCAN", "starting_structure": "a calculated one, made by putting other elements into a structure from the Materials Project or the Crystallography Open Database and relaxing it with the learned potential PET-OMat"}, "ground_state": {"method": "r²SCAN", "program": "dft", "energy_above_hull_meV_per_atom": 13}, "notes_on_the_results": {"notes": ["By their coarse meshes of k-points, the list's energies can be several meV off.", "The polarisation is averaged over about 0.1 eV, and is negative since it favours the minority spin.", "The magnetic order is undecided, since the lowest states are too close to rank with confidence. One of them has opposed spins and no net moment, and the values are for another. The pairs that O bridges at over 140° are Rh–O–Rh at 3.90 Å (178°).", "This is the lowest state found from 12 collinear starts. The list's distances and energies, per Rh, are from rougher runs with fewer k-points, on the structure relaxed from parallel spins. With the full k-points, and relaxed only where that promised a gain, the best other state lies within 0.1 meV per Rh of it. The list leaves out further states, from +88 up.", "The ground state leaves out spin–orbit coupling, which is strong on Rh, and can change or remove the moments, and with them the order and any gap."]}}